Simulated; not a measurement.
{"step": "WHBr4* → WBr4* + H*", "face": "W(110)", "about": "Part of a network of reactions for the thermal atomic layer deposition of W on itself. The slab was cut from the crystal at rev-vdW-DF2's lattice (a = 3.172 Å), and is 6.7 Å thick, with its lowest 50% of atoms held. In rev-vdW-DF2's tests of this slab with Cl, CO and an adatom, a finer k-mesh than the energies' moved an energy of adsorption by up to 0.04 eV (2.1%), a wider cell (where the site was the same) by 0.010 eV (0.5%), and more held layers by 0.02 eV (0.8%), where the percentages are of those energies' mean size.", "method": "Plane-wave PAW DFT in our DFT code. rev-vdW-DF2 made the structures and vibrations, from starts that learned potentials proposed, and r²SCAN+rVV10, optB88-vdW and RPBE are single points on those structures. optB88-vdW is close kin to rev-vdW-DF2, so their agreement shows little, and RPBE has no dispersion, so it binds large fragments too weakly. A star marks what is adsorbed. Each fragment is alone in its cell on a clean face, where a film that grows is crowded and rough. Energies are electronic, with no zero-point energy unless they say so. The slab is W64, with its lowest 32 atoms held, in a cell of 1.14 nm² by 25 Å, with a dipole correction. Its k-mesh is 3×3 for structures and 3×3 for energies, which are extrapolated from a Gaussian smearing of 0.2 eV. Each energy had a search for lower electronic states. rev-vdW-DF2's also tested for a magnet, and the other methods have spin only where it found one. Wavenumbers are with the slab held still, so by the reduced mass the stretch of a bond to one of its atoms is too low, by up to about half where that atom is much the lighter. Reactants and products are each at their lowest found, and apart, from runs that aren't among those timed here. Atoms count as bonded within 1.22 times the sum of their covalent radii plus 0.1 Å, and hollows of different stacking aren't told apart.", "search": "The learned potential PET-MAD began 36 scans and 80 guesses with the bonds half made, and refined the lowest, which it also tried at 24 other places. Another learned potential climbed from 32 copies of the lowest tops. DFT tried 3 of the lowest paths, and a lower one may exist. Moves between sites and conformers are taken to be faster than the step. One calculator jumped between all these structures, which is the likely cause of any warning on its trajectory's energy.", "known_errors": ["Against 15 barriers of small molecules on Ru, Rh, Ir and NiAl, derived from measurements (three are those of functionals that match molecular beams, one of them RPBE), the mean absolute error was 0.41 eV (46% of the mean size) in rev-vdW-DF2, 0.50 (55%) in r²SCAN+rVV10, 0.35 (39%) in optB88-vdW and 0.16 (18%) in RPBE. On average rev-vdW-DF2 put the 7 from the gas 0.56 eV (77%) too low, the 5 splittings on the surface 0.29 eV (31%) too low and the 3 recombinations 0.28 eV (22%) too high. In rev-vdW-DF2, 29 differences between them of over 0.2 eV (0.87 on average) were 58% off, and 86% had the right sign. So rev-vdW-DF2 missed our pass mark (0.2 eV and 25%, with differences under 50% off and 85% right in sign). RPBE met it. Trends between faces are barely tested. No measured case had a halogen, a precursor or a large ligand, or was on Mo or a silicide.", "In all 26 whole reactions that were checked against tabulated enthalpies (of metal halides, carbonyls and RuO₄), all four methods put the way from the gaseous precursor to the film too far uphill, by a mean 1.6 to 1.9 eV a molecule (47% to 57% of the mean size). Their spread doesn't show this error, and how it's shared among the steps is unknown.", "A random 162 steps were searched again on PET-MAD alone, about three times as hard and from another seed. In rev-vdW-DF2 its top was over 0.1 eV lower (about 14% of a typical barrier) in 24, and that much higher in 11. Only 10 of the lower ones were converged saddles that lead to the products, and those were at most 0.5 eV lower.", "As a test of the program alone, VASP made r²SCAN+rVV10 single points on the same structures for 1099 steps of smaller fragments without spin. Its barriers differed from our DFT code's by a mean 0.004 eV (0.6% of their mean size), and by at most 0.03."], "outcome": "On the lowest proposed path DFT couldn't converge this step's saddle, so the barrier is only an estimate, which may be too high or too low. The top is no stationary point: DFT relaxed it with its reacting coordinates held where PET-MAD's path was highest, and with springs on any other bond within the adsorbate that was about to part. ", "in_rev-vdW-DF2": {"apart": {"WBr4*": "W to 4 W; Br to 1 W (×2); Br to 3 W (×2)", "H*": "H to 3 W"}, "at_the_top": {"bonds_to_the_slab_Å": {"W1–W(s)": [2.55, 2.57, 3.14], "Br2–W(s)": [2.76, 2.78, 2.96], "Br4–W(s)": [2.71], "Br5–W(s)": [2.68, 2.74, 2.92], "H6–W(s)": [1.87, 1.95]}, "own_bonds_Å": {"W1–Br2": 2.73, "W1–Br3": 2.49, "W1–Br4": 2.52, "W1–Br5": 2.86}, "bader_charge_e": -1.4, "bader_charges_e": {"W1": 0.85, "Br2": -0.45, "Br3": -0.48, "Br4": -0.47, "Br5": -0.46, "H6": -0.39}, "work_function_eV": {"clean": 5.02, "with_it": 4.8}, "d_band_centre_of_the_bonded_atoms_when_clean_eV": 0.0, "largest_move_of_a_slab_atom_Å": 0.1, "wavenumbers_cm-1": "427i 24 41 43 50 63 69 92 103 109 110 141 144 157 201 235 1135 1342", "structure_Å": "W1 0.00 0.00 2.17; Br2 1.58 -2.23 2.30; Br3 -1.59 -0.91 3.85; Br4 1.97 1.43 2.80; Br5 -1.85 2.18 2.23; H6 -1.17 -1.83 1.28; W(s) 2.04 1.19 0.10; W(s) -0.70 1.19 0.02; W(s) 0.19 -1.44 0.05; W(s) 2.98 -1.45 0.03; W(s) 1.14 -4.05 0.02; W(s) -3.50 1.20 0.03; W(s) -1.64 3.80 0.03; W(s) -2.58 -1.42 0.00"}}, "notes": ["WHBr4* has no energy, as it relaxed to WHBr* + 3 Br*."], "run_times": ["a search for a fragment's poses with the learned potential PET-MAD (70 atoms): 627 s on 16 vCPUs (Intel Xeon).", "a search for a step's saddles with the learned potential PET-MAD (70 atoms): 2,432 s on 16 vCPUs (AMD EPYC).", "rev-vdW-DF2 search for a saddle and its ends in our DFT code, with the learned potential PET-MAD choosing the steps (70 atoms): 2,599 s on 16 vCPUs (AMD EPYC).", "rev-vdW-DF2 relaxation of a slab in our DFT code (64 atoms): 78 s on 16 vCPUs (Intel Xeon).", "rev-vdW-DF2 single point on a slab in our DFT code, with a search for lower electronic states, 3 runs (64 to 70 atoms): 122 to 1,004 s each on 16 vCPUs (AMD EPYC, Intel Xeon).", "r²SCAN+rVV10 single point on a slab in our DFT code, with a search for lower electronic states, 2 runs (64 to 70 atoms): 151 to 210 s each on 16 vCPUs (AMD EPYC).", "optB88-vdW single point on a slab in our DFT code, with a search for lower electronic states, 2 runs (64 to 70 atoms): 45 to 88 s each on 16 vCPUs (AMD EPYC, Intel Xeon).", "RPBE single point on a slab in our DFT code, with a search for lower electronic states, 2 runs (64 to 70 atoms): 29 to 67 s each on 16 vCPUs (AMD EPYC).", "searches for saddles and their ends with a learned potential, and not DFT (70 atoms): 37 s on one shared H100.", "rev-vdW-DF2 force constants of an adsorbate by finite differences in our DFT code (70 atoms): 1,862 s on 16 vCPUs (Intel Xeon)."]}